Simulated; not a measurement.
{"formula": "AcNiRuO6", "space_group": "P312", "property": "refractive index and optical absorption", "method": {"name": "r²SCAN+U by independent particles, moved to HSE06's gap, without excitons, local fields, phonons or spin–orbit coupling", "program": "dft", "known_error": "In our test on pyrite, in which so large a shift was set by d levels, this method put the edge of absorption over 1 eV too high."}, "notes": ["Spin–orbit coupling, which is left out, may change the gap and this spectrum.", "The onsets share the error of HSE06's gap. In our one test on a magnet of a 4d or 5d metal HSE06's gap was about 2 eV wider than the measured one, and in 44 magnetic insulators of 3d metals it missed by 0.7 eV on average.", "The remaining notes are on the crystal's structure and ground state.", "The magnetic orders were compared without spin–orbit coupling, which is strong on Ru, and can change which is lowest.", "r²SCAN+U can choose the wrong magnetic order, or give one to a crystal that really has none."], "caution": "Some of these results are doubtful; see the notes after them.", "values": {"refractive_index_at_long_wavelengths": 2.54, "electronic_permittivity": 6.43, "refractive_index_at_589_nm": 2.87, "refractive_index_at_589_nm_by_polarisation": {"across c": 2.92, "along c": 2.75}, "birefringence_at_long_wavelengths": 0.155, "birefringence_at_589_nm": 0.168, "abbe_number": null, "onset_of_direct_absorption_at_1_per_μm_eV": 2.26, "onset_above_band_gap_eV": 0.01, "onset_of_direct_absorption_at_10_per_μm_eV": 2.6, "direct_absorption_at_589_nm_per_μm": 0, "efficiency_of_an_ideal_solar_cell_0.5_μm_thick_by_direct_absorption_percent": 17.0}, "structure": {"cell": {"a": 5.047, "c": 5.38}, "sites": [["Ni", "1a", 0, 0, 0], ["Ac", "1d", "1/3", "2/3", 0.5], ["Ru", "1e", "2/3", "1/3", 0], ["O", "6l", 0.3227, 0.0378, 0.8028]], "relaxed_in": "r²SCAN+U (U = 2.4 eV on Ni)", "starting_structure": "a calculated one from the Alexandria database"}, "ground_state": {"method": "r²SCAN+U", "program": "dft", "energy_above_hull_meV_per_atom": 23, "magnetic_order": "antiferromagnetic"}, "notes_on_the_results": {"notes": ["The shift to HSE06's gap, of 1.25 eV, is probably set by d or f levels. It would then be false for the other transitions, and this spectrum far from the real one.", "Every transition is moved up by 1.25 eV, which makes the least direct gap 2.25 eV, as in HSE06. That is also its band gap.", "The transition across r²SCAN+U's least direct gap is forbidden or nearly so: its Kane energy 2|p|²/m is under 0.01 eV. No transition at that point up to 3.0 eV higher has a mean Kane energy of 1 eV.", "The polarisations' onsets lie close together: their spread, from where one reaches 1 per μm to where all do, is 0.01 eV.", "Up to 9 eV, the mean ε₂, smoothed by 0.1 eV, has peaks of 3.4 at 2.7 eV, 5.2 at 3.4 eV, 9.5 at 4.3 eV and 7.9 at 7.6 eV.", "The mean index rises by 0.4609 from 656 to 486 nm, for an Abbe number of 4.1, which doesn't count, since the crystal absorbs at or near those wavelengths.", "Sunlight (AM1.5G) offers 9.8 mA/cm² above the band gap of 2.25 eV, of which a film 500 nm thick on a mirror, with no reflection at its front, absorbs 9.5. With only the radiative loss of a perfect absorber with that gap, a film's efficiency would be 17.0%. That is as uncertain as the absorption near the edge.", "The shift exceeds the gap that it corrects, so the strength of the absorption near the edge is uncertain. Where that absorption is strong, the index is uncertain too, even at long wavelengths. In a magnet one shift for all transitions is crude, and those within an ion's own shell, which colour many such crystals, are missing.", "HSE06 can hold up moments and open a false gap in a compound of a 4d or 5d metal that is really a metal, as many ruthenates and molybdates are.", "If this gap lies between the filled and the empty d levels of Ni, HSE06 may overstate it, since in pyrite it sets such levels over 1 eV farther apart than GW does (Zhang and Jiang, 2021, Front. Chem. 9, 747972). The onsets would then be too high, and the index too low.", "The remaining notes are on the crystal's structure and ground state.", "The crystal has moments on Ru, which has no U, and in our tests on such compounds the gap in r²SCAN+U was typically a third of HSE06's."]}, "run_times": {"this_property": ["HSE06 single point with band energies (18 atoms, 32 k-points, bands at 2 k-points, spin-polarised): 61 s on 32 vCPUs (AMD EPYC).", "r²SCAN+U single point with independent-particle optics, 2 runs (18 atoms, 256 k-points, spin-polarised): 30 s (1 k-point for the optics, 68 empty bands) and 9.5 min (97 empty bands, k·p interpolation between the k-points) on 16 vCPUs (AMD EPYC).", "Together these used 3.2 vCPU-hours."]}}